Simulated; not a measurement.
{"formula": "NiSe", "space_group": "R-3m", "property": "plasma frequency and Fermi velocity", "method": {"name": "r²SCAN+rVV10", "program": "The DFT code and BoltzTraP2 26.3.1", "known_error": "In our tests on 28 metals, its plasma frequencies missed the measured ones by 13% in the median and were mostly too high, most of all in the magnets Fe and FeSn, at 1.7 and 2.6 times the measured."}, "notes": ["BoltzTraP2 interpolated the bands from 290 irreducible k-points. The sums over the Fermi surface are at 300 K, without spin–orbit coupling. The plasma frequency is Drude's, unscreened. All electrons are taken to have one mean free path λ, which isn't calculated. Correlations that make electrons heavier are left out."], "structure": {"cell": {"a": 3.672, "c": 18.203}, "sites": [["Ni", "6c", 0, 0, 0.1269], ["Se", "6c", 0, 0, 0.2555]], "relaxed_in": "r²SCAN+rVV10", "starting_structure": "a calculated one from the Alexandria database"}, "values": {"plasma_frequency_eV": 4.66, "rms_fermi_velocity_1e5_m_per_s": 4.46, "resistivity_times_mean_free_path_1e-16_ohm_m2": 10.6, "lowest_plasma_frequency_eV": 2.78, "highest_plasma_frequency_eV": 5.36, "resistivity_times_mean_free_path_along_best_axis_1e-16_ohm_m2": 8.41, "resistivity_times_mean_free_path_along_worst_axis_1e-16_ohm_m2": 21.8}, "ground_state": {"method": "r²SCAN+rVV10", "program": "dft", "energy_above_hull_meV_per_atom": 65, "magnetic_order": "none"}, "notes_on_the_results": {"notes": ["The plasma frequency is 5.36 eV in the ab plane and 2.78 along c, with a root mean square of 4.66. On their own k-mesh, these sums have 0.74 states per eV and atom at the Fermi level.", "The resistivity times λ is 8.41 × 10⁻¹⁶ Ω m² in the ab plane and 21.8 along c, with a harmonic mean of 10.6.", "The remaining notes are on the crystal's structure and ground state.", "The crystal lies 65 meV per atom above another structure of this formula, a measured one (COD 1538817) in space group P6_3/mmc."]}, "run_times": {"this_property": ["r²SCAN+rVV10 single point with band energies, 3 runs (4 atoms, 784 k-points): from 10 s (bands at 132 k-points) to 13 s (bands at 320 k-points) on 4 vCPUs (AMD EPYC), summing to 36 s.", "BoltzTraP2, band interpolation and Boltzmann transport, 2 runs (4 atoms, 5 bands): 4 s (132 irreducible k-points) and 5 s (290 irreducible k-points) on 4 vCPUs (AMD EPYC).", "Together these used 3.0 vCPU-minutes."]}}